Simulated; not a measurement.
{"formula": "Na2PuSnCl8", "space_group": "P2/m", "property": "relaxed structure and formation energy", "method": {"name": "r²SCAN+U (U = 1 eV on Pu)", "program": "dft", "known_error": "On 18 oxides and halides of Np and Pu in our tests, each left out of the fit of its elements' energies, it missed measured formation enthalpies by 0.04 eV per atom on average, but, partly against estimated enthalpies, it put some halides 0.05 to 0.27 too low."}, "notes": ["A learned potential took the relaxation's first steps, and DFT finished it. No distortion of lower symmetry was looked for, except any that an order of spins or orbitals brings, so the crystal may be unstable against one.", "The values with spin–orbit coupling rest on a further run, with no atom moved and the spins started along c. All the others leave it out.", "The hull is built from a list of measured and predicted phases of these elements, in the same method. Most of those were relaxed by a learned potential and then loosely by DFT, which in a few left the potential's cell as it was.", "The energies of the metals with a U, and of O₂, F₂ and Cl₂, each have a shift that is fitted to measured formation enthalpies.", "The density takes Pu's mass number as 244.", "A label such as Cl1 counts that element's sites, in the structure's order.", "The formation energy is relative to bcc Na, Pu's fitted energy, grey Sn and Cl₂'s fitted energy.", "Our list of phases has no other structure of this formula, so none was compared.", "The moments on plutonium are the spins alone, without the orbital moment, which opposes the spin and is usually as large or larger. The real moments on plutonium, and their order, may be quite different, or they may vanish. With five 5f electrons plutonium's real moment is about 1 μB at most, and with six it is zero, so a larger spin here doesn't mean a larger real moment.", "Plutonium has no stable isotope, so this crystal is radioactive.", "Its gap is called direct or indirect in the zone of the magnetic cell, which is twice as large as the crystal's primitive cell and folds its bands.", "The formation energy isn't corrected for spin–orbit coupling.", "In our tests on NpO₂ and PuO₂, the gap in r²SCAN+U was 0.9 to 1.4 eV too narrow (against the measured gaps in McCleskey et al., J. Appl. Phys. 113, 013515, 2013).", "r²SCAN+U can choose the wrong magnetic order, or give one to a crystal that really has none."], "caution": "Some of these results are doubtful; see the notes after them.", "values": {"formation_energy_eV_per_atom": -1.822, "energy_above_hull_meV_per_atom": 82, "band_gap_eV": 0.17, "gap_is_direct": false, "least_direct_gap_eV": 0.39, "density_g_per_cm3": 3.41, "volume_Å3_per_atom": 28.12, "magnetic_order": "antiferromagnetic", "kind_of_order_is_decided_in_this_method": true, "net_moment_μB_per_formula_unit": 0.0, "band_gap_with_spin_orbit_eV": 0.16, "dimensions_of_bonding": 3, "is_polar": false, "nearest_neighbours_Å": {"Sn–Cl": 2.57, "Pu–Cl": 2.66, "Na–Cl": 2.74}, "neighbours": {"Na": "6 Cl (2 at 2.74, 2 at 2.77 and 2 at 2.89 Å) [NaCl₆ octahedron, angles 79 to 99°]", "Pu": "6 Cl (2 at 2.66 and 4 at 2.78 Å) [PuCl₆ octahedron, angles 78 to 102°]", "Sn": "6 Cl (2 at 2.57 and 4 at 2.67 Å) [SnCl₆ octahedron, angles 82 to 98°]", "Cl1": "1 Pu at 2.66 Å and 2 Na at 2.74 Å", "Cl2": "1 Sn at 2.57 Å and 2 Na at 2.77 Å", "Cl3": "1 Sn at 2.67 Å, 1 Pu at 2.78 Å and 1 Na at 2.89 Å"}, "lowest_mixture_of_other_formulas": [{"formula": "Na2SnCl6", "space_group": "P2_1/c", "share_of_atoms": 0.375, "formation_energy_eV_per_atom": -1.581, "structure_is_by_analogy": true}, {"formula": "PuCl3", "space_group": "P6_3/m", "share_of_atoms": 0.333, "formation_energy_eV_per_atom": -2.461, "structure_is_from": "the Materials Project"}, {"formula": "NaSn2Cl5", "space_group": "Pnnm", "share_of_atoms": 0.167, "formation_energy_eV_per_atom": -1.378, "structure_is_from": "the Materials Project"}, {"formula": "NaCl", "space_group": "Fm-3m", "share_of_atoms": 0.125, "formation_energy_eV_per_atom": -2.086, "structure_is_from": "the Materials Project"}], "energy_above_that_mixture_meV_per_atom": 82}, "structure": {"cell": {"a": 6.25, "b": 8.359, "c": 6.468, "beta": 92.94}, "sites": [["Na", "2i", 0, 0.2519, 0], ["Pu", "1g", 0.5, 0, 0.5], ["Sn", "1h", 0.5, 0.5, 0.5], ["Cl", "2m", 0.2277, 0, 0.1692], ["Cl", "2n", 0.2321, 0.5, 0.1853], ["Cl", "4o", 0.2837, 0.2583, 0.661]], "relaxed_in": "r²SCAN+U (U = 1 eV on Pu)", "before_relaxation": {"source": "a calculated one from the Alexandria database", "space_group": "P2/m", "cell": {"a": 6.448, "b": 8.544, "c": 6.593, "beta": 93.46}, "sites": [["Na", "2i", 0, 0.2564, 0], ["Pu", "1g", 0.5, 0, 0.5], ["Sn", "1h", 0.5, 0.5, 0.5], ["Cl", "2m", 0.2242, 0, 0.1929], ["Cl", "2n", 0.2144, 0.5, 0.1841], ["Cl", "4o", 0.2991, 0.2316, 0.6678]]}}, "notes_on_the_results": {"notes": ["Through its 6 Cl, Na shares edges with 2 Na, and corners with 4 Pu and 4 Sn. Through its 6 Cl, Pu shares edges with 2 Sn, and corners with 8 Na. Through its 6 Cl, Sn shares edges with 2 Pu, and corners with 8 Na.", "Occupations of the f shells' natural orbitals, out of 1 for each spin, with U = 1 eV on Pu: Pu, majority 1.00, 0.99 × 3, 0.98, 0.09, 0.06 and minority 0.05, 0.04, 0.03, 0.02, 0.01 × 2, 0.00. These 5f orbitals are found without spin–orbit coupling, which would mix them, so the real states are combinations of them.", "The electrons with a U may settle in several states, and this is the lowest that a search found in this cell.", "Spin–orbit coupling changes the gap by at most a third, and on average narrows the direct gaps by under a third of the least one, so the bands are taken not to be inverted by it."]}, "run_times": {"relaxation_and_ground_state": ["The learned potential PET-OMat, first guess at the structure, which DFT may not use (12 atoms): 10 s on 4 vCPUs (AMD EPYC).", "r²SCAN+U single point, 4 runs (spin-polarised): from 63 s (24 atoms, 12 k-points, light settings) to 2.6 min (12 atoms, 36 k-points) on 4 vCPUs (Intel Xeon), summing to 7.1 min.", "r²SCAN+U single point, 14 runs (spin-polarised): from 37 s (12 atoms, 84 k-points, light settings) to 3.8 min (12 atoms, 256 k-points) on 16 vCPUs, summing to 25 min.", "r²SCAN+U search for the lowest filling of the orbitals, 2 runs (spin-polarised, light settings): 72 s (24 atoms, 4 k-points) and 3.3 min (12 atoms, 8 k-points) on 4 vCPUs (Intel Xeon).", "r²SCAN+U relaxation, 2 runs (12 atoms, spin-polarised): 8.4 min (108 k-points, 8 steps) and 16 min (60 k-points, 19 steps) on 16 vCPUs (Intel Xeon).", "r²SCAN+U single point with band energies, 4 runs (24 atoms, spin-polarised): from 46 s (16 k-points, bands at 12 k-points) to 3.0 min (128 k-points, bands at 60 k-points) on 16 vCPUs (Intel Xeon), summing to 8.4 min.", "r²SCAN+U+SOC single point with band energies (24 atoms, 16 k-points, bands at 12 k-points): 8.5 min on 16 vCPUs (Intel Xeon).", "r²SCAN+U+SOC single point with band energies (24 atoms, 16 k-points, with a search for the band edges over many further k-points): 58 min on 32 vCPUs (Intel Xeon).", "Together these used 50 vCPU-hours."]}}